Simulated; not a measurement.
{"subject": "A step of wet etching: the Zr–N bond of Zr(OH)₃–NH₂, attacked in water by H₃O⁺ (hydrolysis), with 3 further water molecules", "context": "The cluster is a free molecule that stands for one site of the oxidised surface of a nitride of Zr, with no lattice to hold it. A metal starts with at most four neighbours here, fewer than it has in many solids, and so may react far more easily than its film. Its levels include its uptake of water, which is taken to be fast, so they aren't like for like with a nonmetal's. It can take up only the case's own few waters, which it shares with any second metal, so it may still have too few. The etchant is met in acid baths. Clusters and etchants are crossed systematically, so this needn't be a workable etch, and one step's rate isn't a film's etch rate.", "cluster_smiles": "[OH][Zr:1]([OH])([OH])[NH2:2]", "etchant_smiles": "[OH3+:3]", "numbered_atoms": "1 is the centre, 2 leaves it, and 3 or an atom like it attacks. Protons on N, O, S and halogens are free to move, so the names are of the starting forms.", "total_charge": 1, "method": {"search": "A learned potential (OrbMol-v2), with a correction for the solvent that we fitted to DFT, searched at random for the complexes, intermediates and saddles, with protons passing directly or by way of the other molecules. It kept only paths on which the named etchant breaks the named bond, though a water may bind the centre too, and which leave the cluster's other bonds whole. So an attack by another of the molecules, on another bond or on a capping group may be faster. Most of that search ran on a quicker network that we taught to copy the potential, which then refined the lowest. A second search tried more of the waters on each metal, and other ways of sharing them and their protons, at the minima and saddles of the likelier paths, and a third did so again at those that then seemed to decide the barrier. DFT converged those that seemed clearly lower, and ωB97M-V chose among them. B3LYP-D4 binds each of a metal's ligands about 10 kJ/mol more weakly than ωB97M-V. That, and its liking for H₃O⁺, were then allowed for in choosing those forms, the paths and the side wells. All structures are closed shells, so no path by way of radicals, or of the solid's own electrons and holes, was searched.", "structures_and_vibrations": "B3LYP-D4 in PySCF, in a C-PCM continuum of water with SMD's radii (but at least 2 Å for metals), then converged the lowest candidates, followed each saddle downhill to both its ends by relaxations in short steps, and gave the vibrations, by differences of its forces. Its basis is def2-SVP on H to F, and def2-TZVP on heavier atoms without the main groups' f functions, with diffuse functions on N, chalcogens and halogens. Every structure, vibration and energy here is from DFT or beyond. ", "energies": "Final energies are single points by PySCF, in the def2-TZVPD basis with density fitting, in SMD's continuum of water at 25 °C, with SMD18's radii for Br and I and at least 2 Å for each metal. Elements past Kr have def2's scalar-relativistic core potentials, and there is no other relativity, no spin–orbit coupling and no counterpoise correction. The second continuum is C-PCM, with 1.2 times the van der Waals radii (1.32 Å for H, and at least 2.4 Å for metals) and no surface tensions. The values in a vacuum are on the same structures. There most ions with two or more negative charges don't bind their last electrons, which only the basis holds in. CCSD(T) is a composite estimate of its basis limit in a vacuum, with ωB97M-V's solvation energy added: Hartree–Fock in quadruple zeta, MP2's correlation extrapolated from triple and quadruple zeta (both by PySCF), and Psi4's DLPNO-CCSD(T) less its local MP2 in triple zeta, with its normal cut-offs, but for a tight one on pairs and looser ones on triples. The bases are jun-cc-pV(n+d)Z for H, B to F and Al to Cl, cc-pwCVnZ for the d block, and aug-cc-pwCVnZ less its highest diffuse shell for the heavier p block, with core potentials from Cu on. The d block's outer cores and the heavier p block's d shells are correlated, and other cores are frozen. On 14 small reactions of ours, the local approximation was 0.014 eV (0.6% of their mean size) from canonical CCSD(T) on average, and at most 0.04 eV (3%), and bound every complex a little too weakly.", "charges_and_bond_orders": "Charges, Wiberg's bond orders (both in intrinsic atomic orbitals) and frontier levels are ωB97M-V's in SMD. Atoms are numbered by their lines in that point's own structure, and angles are in degrees.", "free_energies": "A free energy adds to each method's energy the zero-point and thermal terms of a rigid rotor and harmonic oscillator, with Grimme's free-rotor entropy for soft modes, at 1 mol/L. Each state is the lowest arrangement that was found for it, with no symmetry number or entropy of conformers, so values are for one bond. Changes of conformer and of hydrogen bonds, the moves of protons away from an intermediate's centre or within the reactants' and products' complexes, and a metal's uptake of water are all taken to be fast.", "barriers_and_rates": "The barrier is the largest rise in free energy along the path, from the separate reactants, their complex, or any intermediate that is reached before that rise's top. B3LYP-D4, with estimated thermal terms, judges which minima off the path are so reached. But where such a minimum seemed deep enough to raise the barrier, and its way in lay within about 30 kJ/mol of that top, ωB97M-V at 25 °C settles it for all methods. Every method's barrier is along the path that is lowest by ωB97M-V, which needn't be its own lowest. Rates are Eyring's, with no tunnelling or recrossing. The continuum is that of pure water at 25 °C at every temperature, which is a rough stand-in for a hot or concentrated bath, and its own entropy is counted in the energy. Bringing molecules together costs a gas's entropy here, so a barrier from the separate reactants probably grows too fast with temperature, by roughly 15 kJ/mol in 100 K, and these rates give no reliable activation energy."}, "known_errors": "These calculations missed their check against measurements, in every method. On 31 measured rates of molecules in water, ωB97M-V's barriers are 13 kJ/mol (17%) off on average, which is over a hundredfold in rate. It orders 49 of 53 clearly different pairs of molecules' rates rightly, but its differences are about as far off as the measured ones are large. Against 19 etch rates of Si, Ge and their compounds, each taken as one site's barrier, it's 27 kJ/mol (30%) off, and orders only 16 of 21 clear pairs rightly, so it doesn't predict selectivities. Its 22 activation energies are 30 kJ/mol (51%) too low on average. No molecule tested an oxidation, fluoride's attack on Si, or any bond of Si or Ge but Si–O, and nothing tested HfO₂, ZrO₂, a low-k film or any III–V compound but AlN. For metals, ωB97M-V's barriers are 15 kJ/mol (29%) too low on average for eight exchanges on dissolved Al and Ga. Against nine etch rates of metals' oxides they are 44 (54%) too low, and order only 8 of 14 clear pairs rightly. Water's own path also runs in such a bath, so a barrier above water's doesn't mean that this etchant slows the step. In our own tests, three new searches in place of the one, with an earlier and less thorough way of following them up, moved 102 barriers by 4 kJ/mol (6%) on average, 13 of them by over 10, and by at most 26. Converging and vibrating the structures again in a triple-zeta basis on every atom moved 21 smaller cases' barriers by 1.2 kJ/mol (1.4%) on average, and by at most 4. The forces leave out the grid's response. Adding it, on a finer grid, moved 34 structures' free energies by 0.3 kJ/mol on average (0.4% of a typical barrier), and by at most 3.", "separate_reactants": {"about": "The zero of every level is the cluster alone at 1 mol/L, and the etchant together with its waters at 1 mol/L, each in the continuum. The cluster's form has NH₃(Zr) and O(Zr) in place of the named form's NH₂(Zr) and OH(Zr), since none was found that is clearly lower by ωB97M-V. Its metal has taken up no more water there, so the other levels include any that it then binds.", "cluster": {"centre": "Zr2", "centre's_charge": 1.72, "centre's_neighbours": [{"atoms": "Zr2–N1", "group": "NH₃, which leaves", "length_ang": 2.323, "bond_order": 0.39, "charge": -0.81, "hydrogen_bonds_accepted": 0}, {"atoms": "Zr2–O3", "group": "OH", "length_ang": 2.021, "bond_order": 0.81, "charge": -0.9, "hydrogen_bonds_accepted": 0, "angle_from_the_leaving_atom": 111}, {"atoms": "Zr2–O4", "group": "O", "length_ang": 1.826, "bond_order": 1.63, "charge": -0.95, "hydrogen_bonds_accepted": 0, "angle_from_the_leaving_atom": 104}, {"atoms": "Zr2–O5", "group": "OH", "length_ang": 2.02, "bond_order": 0.81, "charge": -0.9, "hydrogen_bonds_accepted": 0, "angle_from_the_leaving_atom": 111}], "highest_filled_eV": -10.44, "lowest_empty_eV": 0.612}, "etchant_with_its_waters": {"molecules": "H₃O⁺ + 3 H₂O", "highest_filled_eV": -12.24, "imaginary_modes_counted_as_real_per_cm": ["30i"]}}, "mechanism": "hydrolysis, in which the metal's uptake of water isn't counted as a step of its own", "lowest_path_found": [{"point": "the reactants' complex", "molecules": "ZrH₁₀NO₅⁺ + 2 H₂O", "free_energy_at_25_C_kJ_per_mol": {"ωB97M-V": -127.4, "PBE0-D3(BJ)": -109.4, "r²SCAN-D4": -118.1, "LC-ωPBE-D3(BJ)": -122.4, "ωB97M-V in C-PCM": -163.3}, "energy_without_thermal_terms_by_ωB97M-V_kJ_per_mol": -188.8, "centre": "Zr2", "centre's_charge": 1.74, "centre's_neighbours": [{"atoms": "Zr2–N5", "group": "NH₃, which leaves", "length_ang": 2.382, "bond_order": 0.34, "charge": -0.8, "hydrogen_bonds_accepted": 0}, {"atoms": "Zr2–O1", "group": "OH", "length_ang": 1.968, "bond_order": 0.97, "charge": -0.81, "hydrogen_bonds_accepted": 0, "angle_from_the_leaving_atom": 90}, {"atoms": "Zr2–O3", "group": "OH", "length_ang": 2.045, "bond_order": 0.74, "charge": -0.84, "hydrogen_bonds_accepted": 1, "angle_from_the_leaving_atom": 160}, {"atoms": "Zr2–O4", "group": "OH", "length_ang": 1.977, "bond_order": 0.93, "charge": -0.83, "hydrogen_bonds_accepted": 0, "angle_from_the_leaving_atom": 89}, {"atoms": "Zr2–O6", "group": "OH₂", "length_ang": 2.275, "bond_order": 0.34, "charge": -0.72, "hydrogen_bonds_accepted": 0, "angle_from_the_leaving_atom": 80}, {"atoms": "Zr2–O7", "group": "OH₂", "length_ang": 2.324, "bond_order": 0.29, "charge": -0.72, "hydrogen_bonds_accepted": 0, "angle_from_the_leaving_atom": 78}], "imaginary_modes_counted_as_real_per_cm": ["36i"]}, {"point": "saddle 1", "what": "Between the two ends of its descents, Zr2–N5 breaks and H18 moves from O7 to N5.", "unstable_mode_per_cm": "184i", "that_mode_mostly_changes": ["N5–H18", "Zr2–N5"], "free_energy_at_25_C_kJ_per_mol": {"ωB97M-V": -78.5, "PBE0-D3(BJ)": -53.9, "r²SCAN-D4": -68.4, "LC-ωPBE-D3(BJ)": -67.9, "ωB97M-V in C-PCM": -110.3}, "energy_without_thermal_terms_by_ωB97M-V_kJ_per_mol": -147.2, "centre": "Zr2", "centre's_charge": 1.73, "centre's_neighbours": [{"atoms": "Zr2–N5", "group": "NH₃, which leaves", "length_ang": 2.982, "bond_order": 0.12, "charge": -0.84, "hydrogen_bonds_accepted": 1}, {"atoms": "Zr2–O1", "group": "OH₂", "length_ang": 2.347, "bond_order": 0.29, "charge": -0.71, "hydrogen_bonds_accepted": 0, "angle_from_the_leaving_atom": 67}, {"atoms": "Zr2–O3", "group": "OH", "length_ang": 2.002, "bond_order": 0.88, "charge": -0.84, "hydrogen_bonds_accepted": 0, "angle_from_the_leaving_atom": 142}, {"atoms": "Zr2–O4", "group": "OH", "length_ang": 2.005, "bond_order": 0.84, "charge": -0.86, "hydrogen_bonds_accepted": 0, "angle_from_the_leaving_atom": 76}, {"atoms": "Zr2–O6", "group": "OH", "length_ang": 2.003, "bond_order": 0.84, "charge": -0.86, "hydrogen_bonds_accepted": 0, "angle_from_the_leaving_atom": 76}, {"atoms": "Zr2–O7", "group": "OH₂", "length_ang": 2.31, "bond_order": 0.32, "charge": -0.7, "hydrogen_bonds_accepted": 0, "angle_from_the_leaving_atom": 62}, {"atoms": "Zr2–O9", "group": "OH₂", "length_ang": 2.277, "bond_order": 0.36, "charge": -0.69, "hydrogen_bonds_accepted": 0, "angle_from_the_leaving_atom": 139}], "other_changing_bonds": [{"atoms": "N5–H18", "length_ang": 1.957, "bond_order": 0.06}]}, {"point": "the products' complex", "molecules": "ZrH₈O₆ + NH₄⁺ + H₂O", "free_energy_at_25_C_kJ_per_mol": {"ωB97M-V": -134.2, "PBE0-D3(BJ)": -116.1, "r²SCAN-D4": -128.5, "LC-ωPBE-D3(BJ)": -129.2, "ωB97M-V in C-PCM": -175.4}, "energy_without_thermal_terms_by_ωB97M-V_kJ_per_mol": -192.5, "centre": "Zr2", "centre's_charge": 1.73, "centre's_neighbours": [{"atoms": "Zr2–N5", "group": "NH₄, which leaves", "length_ang": 4.072, "bond_order": 0, "charge": -0.62, "hydrogen_bonds_accepted": 0}, {"atoms": "Zr2–O1", "group": "OH", "length_ang": 2.002, "bond_order": 0.86, "charge": -0.86, "hydrogen_bonds_accepted": 0}, {"atoms": "Zr2–O3", "group": "OH", "length_ang": 2.081, "bond_order": 0.65, "charge": -0.88, "hydrogen_bonds_accepted": 1}, {"atoms": "Zr2–O4", "group": "OH₂", "length_ang": 2.363, "bond_order": 0.27, "charge": -0.71, "hydrogen_bonds_accepted": 0}, {"atoms": "Zr2–O6", "group": "OH", "length_ang": 2.042, "bond_order": 0.74, "charge": -0.84, "hydrogen_bonds_accepted": 1}, {"atoms": "Zr2–O7", "group": "OH₂", "length_ang": 2.35, "bond_order": 0.28, "charge": -0.72, "hydrogen_bonds_accepted": 0}, {"atoms": "Zr2–O9", "group": "OH", "length_ang": 2.018, "bond_order": 0.82, "charge": -0.88, "hydrogen_bonds_accepted": 0}]}], "barrier": {"at_25_C_kJ_per_mol": {"ωB97M-V": 48.9, "PBE0-D3(BJ)": 55.6, "r²SCAN-D4": 49.8, "LC-ωPBE-D3(BJ)": 54.6, "ωB97M-V in C-PCM": 53.0}, "range_over_the_methods_kJ_per_mol": 6.7, "that_range_as_percent_of_ωB97M-V's_barrier": 14, "by_ωB97M-V_it_runs": "from the reactants' complex to saddle 1", "its_parts_by_ωB97M-V_kJ_per_mol": {"energy_in_a_vacuum": 60.9, "the_continuum": -19.2, "zero_point_energy": 3.3, "thermal_enthalpy": -2.4, "minus_T_times_entropy": 6.4}, "the_same_rise_by_the_structures'_B3LYP-D4_kJ_per_mol": 60.7}, "rates": [{"celsius": 25, "barrier_by_ωB97M-V_kJ_per_mol": 48.9, "log10_of_the_rate_per_second_with_1_mol_per_L_of_etchant": {"ωB97M-V": 4.2, "PBE0-D3(BJ)": 3.1, "r²SCAN-D4": 4.1, "LC-ωPBE-D3(BJ)": 3.2, "ωB97M-V in C-PCM": 3.5}}, {"celsius": 80, "barrier_by_ωB97M-V_kJ_per_mol": 49.7, "log10_of_the_rate_per_second_with_1_mol_per_L_of_etchant": {"ωB97M-V": 5.5, "PBE0-D3(BJ)": 4.5, "r²SCAN-D4": 5.4, "LC-ωPBE-D3(BJ)": 4.7, "ωB97M-V in C-PCM": 4.9}}, {"celsius": 160, "barrier_by_ωB97M-V_kJ_per_mol": 50.8, "log10_of_the_rate_per_second_with_1_mol_per_L_of_etchant": {"ωB97M-V": 6.8, "PBE0-D3(BJ)": 6.0, "r²SCAN-D4": 6.7, "LC-ωPBE-D3(BJ)": 6.2, "ωB97M-V in C-PCM": 6.3}}], "net_reaction": {"about": "That bond's reaction with the neutral reagent, between separate molecules in the continuum with no explicit water, each at 1 mol/L but for water, which is pure. The form of [NH2][Zr]([OH])([OH])[OH] that is used has NH₃(Zr) and O(Zr) in place of the named form's NH₂(Zr) and OH(Zr), since none was found that is clearly lower by ωB97M-V. Against eight measured equilibria, ωB97M-V's net reactions are 28 kJ/mol (109%) too favourable for the four in which HF replaces a borate's OH, and 6 (47%) off on average for the rest.", "smiles": "O + [NH2][Zr]([OH])([OH])[OH] >> N + [OH][Zr]([OH])([OH])[OH]", "free_energy_at_25_C_kJ_per_mol": {"ωB97M-V": -66.4, "PBE0-D3(BJ)": -60.2, "r²SCAN-D4": -62.1, "LC-ωPBE-D3(BJ)": -64.4, "CCSD(T)": -44.3, "ωB97M-V in C-PCM": -80.5}, "energy_without_thermal_terms_by_ωB97M-V_kJ_per_mol": -38.8}, "starts_in_the_search": 10511, "series": ["M(OH)₃–NH₂, in which what changes is the element M", "Zr(OH)₃–NH₂ with each etchant"], "structures_ang": {"the separate cluster": ["N -1.681 -0.225 0.005", "Zr 0.607 0.172 0.065", "O 1.585 -1.410 0.855", "O 0.767 1.619 1.166", "O 1.312 0.626 -1.773", "H -2.062 -0.425 0.936", "H -2.203 0.583 -0.354", "H 1.989 -1.422 1.735", "H -1.929 -1.023 -0.591", "H 1.614 1.505 -2.043"], "the reactants' complex": ["O 2.226 -1.999 0.134", "Zr 1.202 -0.357 -0.223", "O 1.096 0.570 1.597", "O 2.565 0.718 -1.169", "N 0.503 -1.260 -2.314", "O -0.716 -1.398 0.417", "O -0.379 1.196 -0.924", "O -1.028 2.176 1.483", "O -2.700 0.020 1.419", "H 2.090 -2.901 0.451", "H 1.110 0.057 2.419", "H 2.593 1.525 -1.700", "H -0.088 -0.614 -2.846", "H -0.023 -2.134 -2.233", "H -1.079 -2.170 -0.044", "H -1.495 -0.890 0.804", "H 1.315 -1.465 -2.904", "H -0.725 1.746 -0.173", "H -0.102 1.813 -1.620", "H -0.968 3.069 1.853", "H -0.181 1.698 1.708", "H -2.973 -0.280 2.300", "H -2.243 0.881 1.566"], "saddle 1": ["O 0.099 -1.422 0.510", "Zr -0.537 0.732 -0.169", "O -1.432 2.480 0.221", "O -2.149 -0.310 -0.748", "N 0.460 -0.965 -2.409", "O 1.447 1.004 -0.157", "O -0.453 1.665 -2.281", "O 1.290 -1.029 2.939", "O -0.619 0.693 2.106", "H -0.640 -2.039 0.635", "H -1.129 3.137 0.864", "H -2.215 -1.170 -1.184", "H 0.644 -1.618 -1.644", "H -0.167 -1.450 -3.056", "H 2.174 0.470 -0.502", "H 0.640 -1.472 1.334", "H 1.349 -0.841 -2.900", "H -0.163 0.856 -2.761", "H -1.313 1.918 -2.656", "H 2.207 -0.716 3.000", "H 1.165 -1.624 3.696", "H 0.068 0.164 2.586", "H -0.724 1.535 2.575"], "the products' complex": ["O 1.487 1.803 2.118", "Zr 0.095 0.825 1.064", "O 1.218 -0.846 0.534", "O -0.294 -0.518 2.969", "N 0.557 0.237 -2.939", "O 0.340 1.807 -0.710", "O -1.509 -0.598 0.102", "O 0.109 -2.128 -1.450", "O -1.579 1.733 1.731", "H 0.690 -1.816 -0.693", "H 2.119 -0.935 0.875", "H -1.165 -0.479 3.394", "H -0.163 0.458 -3.635", "H 1.480 0.319 -3.378", "H -0.105 2.649 -0.887", "H 0.484 0.902 -2.116", "H 0.420 -0.734 -2.588", "H -2.294 -0.185 -0.289", "H -1.161 -1.247 -0.557", "H -0.061 -1.458 2.912", "H 0.191 -3.092 -1.500", "H -2.463 1.424 1.968", "H 1.605 1.880 3.074"]}, "run_times": ["search by a learned potential (OrbMol-v2) plus a model of solvation, 7 runs (10 to 23 atoms): 28 to 1,252 s each on 16 vCPUs (AMD EPYC, Intel Xeon).", "convergence of saddles, with the descents to their ends, by B3LYP-D4 in C-PCM water, in PySCF, 2 runs (23 atoms): 423 to 608 s each on 8 vCPUs (AMD EPYC, Intel Xeon).", "relaxation of the lowest candidates by B3LYP-D4 in C-PCM water, in PySCF, 3 runs (23 atoms): 232 to 438 s each on 8 vCPUs (AMD EPYC).", "vibrations by B3LYP-D4 in C-PCM water, in PySCF, 4 runs (23 atoms): 399 to 674 s each on 16 vCPUs (AMD EPYC, Intel Xeon).", "def2-TZVPD single points in PySCF, in four functionals in SMD water, and in ωB97M-V also in C-PCM and a vacuum, 10 runs (3 to 23 atoms): 14 to 729 s each on 4 vCPUs (AMD EPYC, Intel Xeon).", "search by a learned potential (OrbMol-v2) plus a model of solvation, 4 runs (3 to 10 atoms): 10 to 228 s each on 4 vCPUs (AMD EPYC).", "relaxation of the lowest candidates by B3LYP-D4 in C-PCM water, in PySCF, 5 runs (3 to 13 atoms): 17 to 136 s each on 4 vCPUs (AMD EPYC, Intel Xeon).", "vibrations by B3LYP-D4 in C-PCM water, in PySCF, 5 runs (3 to 13 atoms): 7 to 149 s each on 4 vCPUs (AMD EPYC, Intel Xeon)."]}